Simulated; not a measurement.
{"formula": "EuOsRhSi2", "space_group": "I-4m2", "property": "optical response and colour of a metal", "method": {"name": "r²SCAN", "program": "dft", "known_error": "In our tests on 21 metals, its reflectance near 633 nm missed the measured one by 4 percentage points in the median, but by 19 to 28 in copper, TiN and AuAl₂, and in an earlier test by 38 in VN."}, "notes": ["The spectrum is that of independent particles, without local fields or spin–orbit coupling. The free electrons' damping isn't calculated, but taken as 0.1 eV. The transitions between bands are smeared by 0.1 eV, and their lifetimes, which would smooth peaks and dips, are left out.", "A reflectance is a flat surface's at normal incidence, and the colour is that of its mirror reflection in daylight. They and ε are means over polarisations. The film is free-standing and has that mean ε, and the sunlight is AM1.5G. The sphere is far smaller than the wavelength, and a value for a range is a mean over photon energy. The dip is the lowest clear local minimum from 390 to 750 nm, and its place is only rough.", "These are the figures of the magnetic order that is given, and can change much with that order. The plasma energy and colour can be far off if the moments are false. r²SCAN misplaces the f levels of Eu, so the transitions from or to them are unreliable.", "The lowest plasmon is taken as the first energy at which ε₁ rises through zero with an ε₂ under 2, or under 5 if that zero is sharp. The strongest peak of energy loss can lie far higher. Over 8 eV ε₁ often grazes zero, so the plasmon can be many eV wide, and another zero could have counted. Its energy hasn't been tested against measurement.", "The remaining notes are on the crystal's structure and ground state.", "r²SCAN puts Eu's filled 4f levels too high, which narrows the gap of a compound of divalent Eu or closes it, and its volume can be 5% too small. It also binds trivalent Eu too weakly, by about 0.6 eV for each Eu atom beyond its usual error, in our test against measurement.", "r²SCAN can choose the wrong magnetic order in a metal."], "values": {"unscreened_plasma_energy_of_free_electrons_eV": 3.67, "least_unscreened_plasma_energy_over_polarisations_eV": 3.32, "polarisation_of_plasmon_and_onset": "along c", "lowest_plasmon_eV": 16.6, "interband_onset_eV": null, "reflectance_percent": {"450 nm": 46, "550 nm": 45, "633 nm": 45, "650 nm": 44}, "permittivity_at_633_nm": {"ε1": 4.4, "ε2": 15}, "dip_in_reflectance": {"wavelength_nm": 500, "reflectance_percent": 43}, "interband_ε2": {"0.5 eV": 45, "0.75 eV": 35, "1 eV": 18, "1.25 eV": 15, "1.5 eV": 16, "2 eV": 15, "3 eV": 10, "5 eV": 6.9}, "colour_CIELAB": {"L*": 73, "a*": 1, "b*": -1, "C*": 2}, "sunlight_absorbed_by_an_opaque_piece_percent": 49, "daylight_through_a_10_nm_film_percent": 30, "width_of_hyperbolic_range_eV": 0.0, "absorption_of_a_small_sphere_in_water_um2_per_um3": {"400 to 700 nm": 17, "700 to 1350 nm": 7.7}, "mean_interband_ε2_from_800_to_2500_nm": 24}, "structure": {"cell": {"a": 4.153, "c": 10.015}, "sites": [["Eu", "2a", 0, 0, 0], ["Os", "2c", 0, 0.5, 0.25], ["Rh", "2d", 0, 0.5, 0.75], ["Si", "4e", 0, 0, 0.3666]], "relaxed_in": "r²SCAN", "starting_structure": "a guess, made by putting other elements into another crystal's structure, and relaxing or resizing it with learned potentials"}, "ground_state": {"method": "r²SCAN", "program": "dft", "energy_above_hull_meV_per_atom": 0, "magnetic_order": "ferromagnetic"}, "notes_on_the_results": {"notes": ["The free electrons' plasma energy is 3.67 eV (3.3 across c and 4.3 along c). The plasmon is given for light polarised along c, where the crystal conducts best. That polarisation's ε₁ first rises through zero at 1.69 eV, but with an ε₂ of 9.2 that is too damped to count as a plasmon. The lowest zero that is sharp, or has little loss, is the plasmon at 16.60 eV.", "For light polarised along c, the ε₂ of the transitions between bands is already over 1 at 0.3 eV, the lowest energy that is looked at, so no onset is given. A clear window, in which it stays under 1 just above the plasmon, is looked for only where the plasmon lies under 5 eV.", "At 633 nm, depending on the polarisation, it reflects 48% across c and 38% along c, a contrast of 10 points.", "Between 0.5 and 5 eV, a small sphere of it in water absorbs with its most prominent peak at 3.16 eV, where its cross-section for each volume is 31 μm² per μm³ and ε is −0.40 + 9.6i for the polarisation that absorbs most. By 5 eV that cross-section has risen further, to 44. The sphere's plasmon needs ε₁ near −3.5 and a small ε₂.", "From 1.03 eV to 1.69 eV, ε₁ is negative for one polarisation and positive for another, and that is the widest of several such stretches. But to count as hyperbolic it has to be larger in size than ε₂ in both, and no such range is 0.05 eV wide. Within that stretch it comes nearest at 1.28 eV, where ε is 8.3 + 18i across c and −9.8 + 13i along c."]}, "run_times": {"this_property": ["r²SCAN single point with independent-particle optics (5 atoms, 12×12×12 k-mesh, 83 bands, k·p interpolation between the k-points, spin-polarised): 4.4 min on 4 vCPUs (Intel Xeon)."]}}